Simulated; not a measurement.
{"formula": "ScGa7N8", "space_group": "Cm", "property": "point defect", "of": {"defect": "V on Sc's site"}, "method": {"name": "HSE06 supercell at one k-point, with the atoms relaxed from where r²SCAN left them after a search in PBEsol, and corrected for its size, with r²SCAN's changes of energy in a larger supercell of 128 atoms", "program": "VASP 6.6.1, with our DFT code for the band gap and the permittivities, and pydefect 0.10.1 for the correction", "known_error": "Twelve levels of V to Ni in five semiconductors, none an oxide or halide, lay 0.2 eV too near the valence band on average and up to 0.75; those tests had no larger supercell and no relaxation in the hybrid."}, "notes": ["Charges from +2 to 0 were calculated, in a supercell of 64 atoms whose images lie 10.0 Å apart. There, at one mean-value k-point, away from Γ, VASP relaxed 14 defect structures with PBEsol, and then, with r²SCAN, the best at each charge that the defect held. A relaxation stops, often at its first step in the second functional, once it is predicted to gain under 4 meV more in the first or 8 meV in the second, and that gain is counted. One that runs out of steps may have up to 50 meV left. The size correction (after Kumagai and Oba) uses a static permittivity of 10.1 to 11.2 by axis.", "Only the nearest neighbours are listed, so longer bonds may be left out.", "The remaining notes are on the crystal's structure and ground state.", "The gap in r²SCAN is typically 20 to 30% too narrow, by our tests."], "caution": "Some of these results are doubtful; see the notes after them.", "structure": {"cell": {"a": 10.434, "b": 6.445, "c": 7.64, "beta": 133}, "sites": [["Sc", "2a", 0, 0, 0], ["Ga", "2a", 0.0884, 0, 0.6671], ["Ga", "2a", 0.504, 0, 0.0043], ["Ga", "2a", 0.5812, 0, 0.6645], ["Ga", "4b", 0.2518, 0.2526, 0.5012], ["Ga", "4b", 0.338, 0.248, 0.1709], ["N", "2a", 0.1984, 0, 0.9997], ["N", "2a", 0.2771, 0, 0.6679], ["N", "2a", 0.6937, 0, 0.0023], ["N", "2a", 0.7623, 0, 0.6538], ["N", "4b", 0.027, 0.2599, 0.1763], ["N", "4b", 0.4406, 0.2518, 0.5021]], "relaxed_in": "r²SCAN", "starting_structure": "an ordered model of a disordered alloy, made by putting other elements into a structure from the Materials Project or the Crystallography Open Database and relaxing it with the learned potential PET-OMat"}, "values": {"host_band_gap_eV": 3.38, "stable_charges": [2, 1, 0], "further_charges_may_be_stable": true, "transition_levels": [{"charges": "+2/+1", "above_valence_band_eV": 1.33, "below_conduction_band_eV": 2.05}, {"charges": "+1/0", "above_valence_band_eV": 2.05, "below_conduction_band_eV": 1.33}], "capture_of_a_carrier": {"charge_before": 0, "captures": "hole", "zero_phonon_line_eV": 2.05, "relaxation_energy_eV": 0.69, "mean_phonon_energy_meV": 81, "huang_rhys_factor": 8.5, "classical_barrier_to_nonradiative_capture_eV": 0.68, "emission_peak_if_radiative_eV": 1.37, "emission_width_at_300_K_eV": 0.58}}, "ground_state": {"method": "r²SCAN", "program": "our DFT code", "energy_above_hull_meV_per_atom": 71, "magnetic_order": "none"}, "notes_on_the_results": {"notes": ["VASP then relaxed the perfect cell and three of the defect's structures in HSE06, on the same lattice. The perfect cell's atoms moved by up to 0.01 Å, which gained 0.00 eV, and the defect's structures were given the same moves beforehand. The valence-band top is the perfect cell's highest level, moved by r²SCAN's step from its k-point to the true top, and the gap of 3.4 eV is HSE06's by our DFT code.", "With r²SCAN, VASP also relaxed the states that are stable or nearly so in a larger supercell, of 128 atoms whose images lie 12.3 Å apart, and corrected them likewise. That changed their energies by +0.07 eV at +2, +0.03 eV at +1 and 0.00 eV at 0. HSE06 wasn't run in that cell, and its energies at those charges are given the same changes.", "As the Fermi level rises through the gap, the defect's charge goes from +2 to +1, then 0. (+2/+1) lies 1.33 eV above the valence-band top and 2.05 eV below the conduction-band bottom. (+1/0) lies 2.05 eV above the valence-band top and 1.33 eV below the conduction-band bottom. No negative state was found to be stable in the gap.", "Counting from the valence-band top, the study from r²SCAN's energies, in the same gap, has (+2/+1) at 1.70 eV; (+1/0) at 2.33 eV.", "At a charge of +2, it has 4 N at 1.82 Å, where Sc had 4 N at 2.04 to 2.07 Å. At a charge of +1, with one unpaired electron and 88% of the atoms' spin on one V, it has 4 N at 1.88 to 1.91 Å, where Sc had 4 N at 2.04 to 2.07 Å. At a charge of 0, with two unpaired electrons and 92% of the atoms' spin on one V, it has 4 N at 1.97 to 2.01 Å, where Sc had 4 N at 2.04 to 2.07 Å.", "The defect's own relaxation in HSE06 gained 0.01 eV at +2, 0.01 eV at +1 and 0.01 eV at 0.", "At a charge of 0 the defect can capture a hole from the valence-band top, which frees 2.05 eV. The atoms then move, by 1.0 amu^½ Å in mass-weighted distance, and give 0.69 eV to phonons, so the emission peaks at 1.37 eV. Of that relaxation, 0.20 eV is the correction for the cell's size, mostly for the ions' polarisation beyond it. The motion and its forces are only those within the cell. By the forces that set off that motion, the phonons' mean energy is 81 meV, and so the Huang–Rhys factor is 8.5. That makes the band 0.55 eV wide at half its height in the cold, and 0.58 eV at 300 K. The two states' parabolas cross 0.68 eV up, which is the classical barrier to capture without light. Any error in HSE06's gap passes into these energies. Stiff modes rule the phonons' mean energy, so the Huang–Rhys factor is a lower bound. This isn't the light of a transition within V's own d or f shells, which wasn't calculated. In our one test, HSE06 put the emission of C in GaN 0.6 eV too low.", "Where V has a partly filled d or f shell, its levels are less sure, since its starting structures and spins are r²SCAN's, and a hybrid too can misplace such a shell. No run was made at a negative charge, since the search stops where PBEsol shows no level of the defect's own for more electrons, so such a state isn't ruled out.", "HSE06 often makes so wide a gap too narrow, by a few tenths of an eV or, in the widest, by over 2 eV, so levels may lie further from one edge or both than is given, and one just inside the true gap may be missed."]}, "run_times": {"this_property": ["Our DFT code, r²SCAN single point (16 atoms, 45 k-points): 11 s on 4 vCPUs (Intel Xeon 6975P-C).", "Our DFT code, HSE06 single point with band energies (16 atoms, 45 k-points, bands at 5 k-points): 92 s on 16 vCPUs (AMD EPYC).", "Our DFT code, r²SCAN single point with band energies (16 atoms, 100 k-points, bands at 4 k-points): 21 s on 4 vCPUs (AMD EPYC).", "Our DFT code, r²SCAN DFPT Γ-point phonons, permittivity and Born charges with their ground state (16 atoms, 96 k-points, further k-points of its own for the field's response): 2.6 min on 4 vCPUs (AMD EPYC 9R45).", "pydefect, finite-size charge corrections, 13 runs: 2 to 3 s each on 4 vCPUs, summing to 31 s.", "Its runs, timed or not, include those on the perfect crystal, and the semilocal search for the defect's structures."]}}